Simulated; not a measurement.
{"formula": "CuMgV2O7", "space_group": "P2/c", "property": "refractive index and optical absorption", "method": {"name": "r²SCAN by independent particles, moved to HSE06's gap, without excitons, local fields, phonons or spin–orbit coupling", "program": "dft", "known_error": "We have no test on magnets, and in our tests on 54 other crystals with direct gaps over 1.2 eV, it missed the refractive index measured below the gap by 3% on average."}, "notes": ["The onsets share the error of HSE06's gap. In our tests on nine magnetic oxides of copper, HSE06's gap was always wider than the measured one, by 1.4 eV on average.", "Coordinates of k are in the reciprocal axes of the conventional cell.", "The remaining notes are on the crystal's structure and ground state.", "r²SCAN can choose the wrong magnetic order, or give one to a crystal that really has none."], "caution": "Some of these results are doubtful; see the notes after them.", "values": {"refractive_index_at_long_wavelengths": 2.04, "electronic_permittivity": 4.16, "refractive_index_at_589_nm": 2.11, "refractive_index_at_589_nm_by_polarisation": {"nearly perpendicular to the bc plane": 1.96, "along b": 2.15, "at 3° from c": 2.2}, "birefringence_at_long_wavelengths": 0.206, "birefringence_at_589_nm": 0.241, "abbe_number": 21, "onset_of_direct_absorption_at_1_per_μm_eV": 3.52, "onset_above_band_gap_eV": 0.03, "onset_of_direct_absorption_at_10_per_μm_eV": 3.74, "direct_absorption_at_589_nm_per_μm": 0, "efficiency_of_an_ideal_solar_cell_0.5_μm_thick_by_direct_absorption_percent": 1.2}, "structure": {"cell": {"a": 9.71, "b": 8.307, "c": 10.171, "beta": 96.5}, "sites": [["Cu", "2e", 0, 0.0616, 0.25], ["Cu", "4g", 0.2967, 0.4291, 0.9087], ["Mg", "2e", 0, 0.428, 0.25], ["Mg", "4g", 0.3522, 0.0672, 0.9199], ["V", "4g", -0.0116, 0.2216, 0.5451], ["V", "4g", 0.3299, 0.2851, 0.2098], ["V", "4g", 0.3318, 0.2408, 0.6235], ["O", "2f", 0.5, 0.3586, 0.25], ["O", "4g", -0.0437, 0.4004, 0.6066], ["O", "4g", 0.0258, 0.2318, 0.1264], ["O", "4g", 0.1036, 0.0755, 0.8841], ["O", "4g", 0.1613, 0.1686, 0.5928], ["O", "4g", 0.2222, 0.4253, 0.2692], ["O", "4g", 0.3066, 0.256, 0.0395], ["O", "4g", 0.3169, 0.1111, 0.2847], ["O", "4g", 0.3549, 0.2647, 0.7931], ["O", "4g", 0.3443, 0.4113, 0.5398], ["O", "4g", 0.4295, 0.0925, 0.5683]], "relaxed_in": "r²SCAN", "starting_structure": "a calculated one from the Materials Project"}, "ground_state": {"method": "r²SCAN", "program": "dft", "energy_above_hull_meV_per_atom": 11, "magnetic_order": "antiferromagnetic"}, "notes_on_the_results": {"notes": ["Every transition is moved up by 2.09 eV, which makes the least direct gap 3.52 eV, as in HSE06. The band gap in HSE06 is 3.49 eV, and without phonons nothing is absorbed between the two.", "The transition across r²SCAN's least direct gap, at the zone-boundary point k = (0.5, 0, −0.5), is weak: its Kane energy 2|p|²/m is 0.06 eV, as a mean over polarisations. The first transition at that point whose mean Kane energy is 1 eV or more lies 3.04 eV higher.", "The polarisations' onsets lie close together: their spread, from where one reaches 1 per μm to where all do, is 0.06 eV.", "Up to 11 eV, the mean ε₂, smoothed by 0.1 eV, has peaks of 1.1 at 3.8 eV, 3.3 at 5.2 eV and 5.2 at 7.6 eV.", "The shift exceeds the gap that it corrects, so the strength of the absorption near the edge is uncertain. Where that absorption is strong, the index is uncertain too, even at long wavelengths. In a magnet one shift for all transitions is crude, and those within an ion's own shell, which colour many such crystals, are missing.", "The remaining notes are on the crystal's structure and ground state.", "The crystal's relaxation moved far from the starting structure.", "Without a U, the gap in r²SCAN of a compound with moments on an open d shell can be several times too narrow."]}, "run_times": {"this_property": ["HSE06 single point with band energies (66 atoms, 6 k-points, bands at 7 k-points, spin-polarised): 5.0 min on 32 vCPUs (AMD EPYC).", "r²SCAN single point with independent-particle optics (66 atoms, 54 k-points, 532 bands, k·p interpolation between the k-points, spin-polarised): 6.5 min on 16 vCPUs (AMD EPYC).", "r²SCAN single point with independent-particle optics (66 atoms, 54 k-points, 1 k-point for the optics, 142 empty bands, spin-polarised): 6.7 min on 16 vCPUs (AMD EPYC).", "Together these used 6.2 vCPU-hours."]}}